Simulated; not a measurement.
{"formula": "GaVO3", "space_group": "Pnma", "property": "vacancy", "of": {"defect": "V vacancy", "charge": 0}, "method": {"name": "r²SCAN+U (U = 1 eV on V) supercell, relaxed in a fixed cell", "program": "dft", "known_error": ""}, "notes": ["Only the neutral defect was calculated, though in a crystal with a gap a charged one may cost less.", "The remaining notes are on the crystal's structure and ground state.", "In our tests on oxides, the gap in r²SCAN with a U missed measured ones by 0.5 eV on average, and was about as often too wide as too narrow.", "r²SCAN+U can choose the wrong magnetic order, or give one to a crystal that really has none."], "caution": "The crystal's structure or ground state is in some doubt; see the notes after the results.", "structure": {"cell": {"a": 5.067, "b": 7.767, "c": 5.053}, "sites": [["Ga", "4c", 0.0117, 0.25, 0.4839], ["V", "4a", 0, 0, 0], ["O", "4c", 0.3758, 0.25, 0.3719], ["O", "8d", 0.1701, 0.5742, 0.3421]], "relaxed_in": "r²SCAN+U (U = 1 eV on V)", "starting_structure": "a calculated one from the Alexandria database"}, "values": {"formation_energy_with_its_atom_put_in_its_element_eV": null, "element_as": null, "change_of_net_moment_muB": null}, "ground_state": {"method": "r²SCAN+U", "program": "dft", "energy_above_hull_meV_per_atom": 109, "magnetic_order": "ferromagnetic"}, "notes_on_the_results": {"notes": ["Its energy isn't settled. Of the 22 atoms over 5.1 Å away, it moves 2 by more than the 0.5 Å that is allowed. The largest such move is O's 0.51 Å, so the supercell may be too small for it, or the crystal unstable. The crystal itself has a lower form, into which the defect lets it relax. With the atom put back, the supercell of 80 atoms relaxes to 8 meV per atom under the crystal, or 0.65 eV in all. There O has moved furthest, by 0.50 Å, and to within 0.1 Å the space group is Pna2_1. In a supercell of 80 atoms that repeats every 10.1 Å, the calculation gave 4.81 eV for the vacancy, against V's fitted energy. The vacancy is set against the supercell relaxed without it, which lies 0.65 eV under the undistorted crystal. The cell's net moment changed by −5.00 μB. A lone vacancy's energy in this crystal may be very different, so nothing here counts as a value. A learned potential (PET-OMat) finds the crystal itself ready to distort, as DFT does, so DFT started from the undistorted crystal. There was no general search for other minima, and one may be lower. Five further starting structures for DFT had a new bond or two between the vacancy's anions, or one anion moved into the empty site. One of the first kind gave the lowest form, though those anions moved apart again. Its lead over the other forms may include the crystal's own gain.", "The remaining notes are on the crystal's structure and ground state.", "The crystal lies 109 meV per atom above another structure of this formula, one from our own calculations in space group C2/c."]}, "run_times": {"this_property": ["The learned potential PET-OMat, relaxations of a supercell with a vacancy (79 atoms, 1 defect position): 62 s on 16 vCPUs (AMD EPYC).", "r²SCAN+U relaxation in a fixed cell, 20 runs (8 k-points, spin-polarised): from 86 s (79 atoms, 9 steps) to 17 min (79 atoms, 21 steps) on 16 vCPUs, summing to 2.6 h.", "r²SCAN+U single point, 2 runs (20 atoms, spin-polarised): 17 s (32 k-points) and 34 s (108 k-points) on 4 vCPUs (Intel Xeon).", "r²SCAN+U single point, 4 runs (3×3×3 k-mesh, spin-polarised): from 2.1 min to 5.3 min (both of those: 79 atoms) on 16 vCPUs, summing to 14 min.", "Together these used 45 vCPU-hours.", "Its runs, timed or not, include those on the perfect crystal, but not any shared ones behind its element's energy."]}}